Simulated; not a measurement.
{"material": "HfO2 with Sr on 3.12% of the cation sites and compensating vacancies on 1.56% of the O sites, as a (001) film at +1% biaxial strain", "wanted": "its permittivity, stiffness and piezoelectric constants", "series": ["Fluorite oxides with 1 Sr on cation sites and 1 anion vacancy, in a cell of 32 formula units, as a (001) film at +1% strain: the host changes", "HfO2 with 1 Sr on cation sites and 1 anion vacancy, in a cell of 32 formula units, as a (001) film: the strain changes", "HfO2 with 1 X on cation sites and 1 anion vacancy, in a cell of 32 formula units, as a (001) film at +1% strain: the element X changes"], "method": "Plane-wave PAW DFT in our DFT code, at 0 K, in a neutral periodic cell of 32 formula units, Hf31SrO63, with a smooth cutoff centred at 570 eV (510 in HSE06). Structures were searched with the learned potential PET-MAD, and relaxed on the forces of r²SCAN+rVV10. The cations are in one fixed quasi-random arrangement. Vacancies and guest anions are on the lowest sites that a search of each stress-free phase found. The search for the tetragonal phase leans against forms in which Hf and Zr lose their eighth bond, so such a form can lie lower. The film is a bulk cell with no surfaces, whose plane is held at this strain from the same composition's stress-free polar phase (positive is tensile). It can stretch and shear out of that plane. The other phases are clamped to that plane, each in the lowest of the orientations that fit it best. One that wasn't found may last in an orientation that fits less well. Values in r²SCAN, PBEsol and LDA are each relaxed again in that functional, on its own lattice. Gaps are between the last filled and the first empty level on four k-points that include Γ, after a search for lower electronic states, and HSE06's are on the r²SCAN+rVV10 structures. Optical permittivities and Born charges are by perturbation theory, on k-points that our DFT code refines. The ions' harmonic response, the stiffness and the Berry phases are by finite differences on the k-point (¼, ¼, ¼).", "definitions": "Permittivities are relative and at fixed strain, stiffnesses are at fixed field, and piezoelectric constants are the proper ones. All are those of one domain, with no part from moving walls, hopping defects or a change of phase. Axes 1, 2 and 3 are x, y and z, which lie along or near each cell's a, b and c. In the polar phase a is the long axis, and c points along the polarisation as counted from the fluorite structure. The tetragonal phase has a cell like the fluorite's, and its fourfold axis is that of its largest shift, which is usually a. d33f is along the normal of the film, with the plane across it clamped. A mean is a third of the trace. Stiffnesses are the slopes of the stress in the strained state, and C13 is that of σ3. The effective polar frequency is that at which one vibration with all the Born charges' strength would give the ions' part of the permittivity. The shifts are means along axis 3, for a field or a strain along it, and linearity is tested only there. Coordinations are Hoppe's effective ones.", "known_errors": ["Mean errors of r²SCAN+rVV10 against measurements at room temperature, with marks that were set beforehand: monoclinic and polar fluorites' static permittivity, 17% on 4 values (mark 25%); bulk yttria-stabilised zirconia's static permittivity, 21% on 4 values (mark 20%) and 44% on 1 change with doping, which misses; doped tetragonal and cubic films' static permittivity, 41% on 6 values (mark 25%), which misses; yttria-stabilised zirconia's optical permittivity, 9% on 1 value (mark 10%).", "For HfO2 and its alloys alone, the sizes were off by these amounts: static permittivity −31 to +145% (8 values).", "For ZrO2 and its alloys alone, the sizes were off by these amounts: static permittivity −11 to +27% (6 values); optical permittivity +9% (1 value).", "Laboratories differ by up to about half on these permittivities. Stiffnesses, piezoelectric constants, strained films and uncompensated vacancies weren't checked against measurements.", "Against denser k-meshes, in one or two doped cells, the semilocal permittivities, stiffnesses and e33 moved by 0.2% at most, and the shears' e by under 2%, but the one k-point splits tetragonal HfO2's two equal principal values by up to 6%.", "In 16 polar cells VASP, along our DFT code's patterns of shifts, differed on average by 2.9% in the ions' part of ε33, 3.7% in e33 and 0.6% in C33.", "In 3 doped hafnias, the standard deviation between two or three quasi-random arrangements was 0 to 2% in the monoclinic phase's mean static permittivity, 1 to 5% in the polar one's, 18 to 39% in the tetragonal one's and 7 to 43% in e33.", "In 5 doped zirconias, the standard deviation between two or three quasi-random arrangements was 0 to 1% in the monoclinic phase's mean static permittivity, 1 to 10% in the polar one's, 2 to 7% in the tetragonal one's and 3 to 32% in e33."], "phases": {"polar orthorhombic (Pca2₁)": {"mean_static_permittivity": {"r²SCAN+rVV10": 22.1, "r²SCAN": 23.1, "PBEsol": 23.6, "LDA": 22.1}, "static_permittivity_normal_to_the_film": {"r²SCAN+rVV10": 22.8, "r²SCAN": 23.9, "PBEsol": 23.9, "LDA": 22.3}, "static_permittivity_11_22_33": {"r²SCAN+rVV10": [19.7, 23.8, 22.8], "r²SCAN": [20.3, 25.0, 23.9], "PBEsol": [21.0, 25.8, 23.9], "LDA": [19.9, 24.1, 22.3]}, "mean_optical_permittivity": {"r²SCAN+rVV10": 4.67, "r²SCAN": 4.65, "PBEsol": 5.07, "LDA": 5.1}, "e33_C_per_m2": {"r²SCAN+rVV10": -1.68, "r²SCAN": -1.63, "PBEsol": -1.61, "LDA": -1.71}, "e31_C_per_m2": {"r²SCAN+rVV10": -2.03, "r²SCAN": -2.47, "PBEsol": -2.0, "LDA": -1.56}, "e32_C_per_m2": {"r²SCAN+rVV10": -1.65, "r²SCAN": -1.73, "PBEsol": -1.6, "LDA": -1.51}, "e15_C_per_m2": {"r²SCAN+rVV10": -0.39, "r²SCAN": -0.49, "PBEsol": -0.38, "LDA": -0.27}, "e24_C_per_m2": {"r²SCAN+rVV10": 0.47, "r²SCAN": 0.43, "PBEsol": 0.51, "LDA": 0.56}, "d33f_pm_per_V": {"r²SCAN+rVV10": -4.54, "r²SCAN": -4.4, "PBEsol": -4.55, "LDA": -4.66}, "C11_C22_C33_GPa": {"r²SCAN+rVV10": [339, 380, 370], "r²SCAN": [303, 377, 371], "PBEsol": [324, 364, 355], "LDA": [370, 384, 367]}, "C23_C13_C12_GPa": {"r²SCAN+rVV10": [117, 98, 119], "r²SCAN": [115, 85, 104], "PBEsol": [115, 98, 116], "LDA": [123, 117, 138]}, "C44_C55_C66_GPa": {"r²SCAN+rVV10": [92, 82, 117], "r²SCAN": [89, 74, 112], "PBEsol": [85, 76, 110], "LDA": [90, 87, 121]}, "gap_eV": {"r²SCAN+rVV10": 4.1, "r²SCAN": 4.17, "PBEsol": 3.65, "LDA": 3.59, "HSE06": 5.23}, "lattice_constants_A": {"r²SCAN+rVV10": [5.296, 5.073, 5.037], "r²SCAN": [5.312, 5.086, 5.054], "PBEsol": [5.292, 5.073, 5.034], "LDA": [5.245, 5.032, 4.987]}, "what_explains_them_in_r²SCAN+rVV10": {"volume_per_cation_site_A3": 33.83, "density_g_per_cm3": 10.169, "by_element": {"Sr": {"coordination": 6.3, "bond_A": 2.445, "bader_charge_e": 1.59, "mean_born_charge_e": 2.64, "shift_against_O_pm_per_MV_per_cm": 0.72, "shift_against_O_pm_per_percent_of_strain": -2.41}, "Hf": {"coordination": 6.6, "bond_A": 2.135, "bader_charge_e": 2.73, "mean_born_charge_e": 5.17, "shift_against_O_pm_per_MV_per_cm": 0.77, "shift_against_O_pm_per_percent_of_strain": -1.16}, "O": {"coordination": 3.3, "bond_A": 2.136, "bader_charge_e": -1.37, "mean_born_charge_e": -2.59}}, "mean_stress_in_the_plane_GPa": 4.4, "anions'_mean_polar_shift_A": 0.273, "vacancies'_and_guest_anions'_sites": [{"what": "anion vacancy", "bonded_sites": ["Hf", "Hf", "Sr"], "nearest_dopant_A": 2.0}], "effective_polar_frequency_per_cm": 294, "ions'_part_of_the_permittivity_33": {"linear": 18.2, "between fields of ±1 MV/cm": 18.2}, "with_the_ions_clamped": {"e33_C_per_m2": 0.56, "C33_GPa": 432}, "ions'_part_of_e33_C_per_m2": {"linear": -2.23, "between strains of ±0.5%": -2.24}}, "second_code": {"method": "VASP 6.6.1, in r²SCAN+rVV10 at 600 eV on a shifted 2×2×2 k-mesh, from its own forces, stresses and Berry phases at our DFT code's structure, with the ions free only along our DFT code's patterns of shifts", "ions'_part_of_the_permittivity_33": {"our DFT code": 18.24, "VASP": 17.69}, "e33_C_per_m2": {"our DFT code": -1.68, "VASP": -1.7}, "C33_GPa": {"our DFT code": 370, "VASP": 374}}}, "tetragonal (P4₂/nmc)": {"not_found": "It relaxed to a structure nearer to the polar phase. It ended 0.10 Å rms from the pure polar phase, with 0 atoms over 0.7 Å from its sites, and 8% of the way to the antipolar phase."}, "monoclinic (P2₁/c)": {"orientation": "It has its long axis (when stress-free) along the film's normal and its twofold axis in the film's plane.", "mean_static_permittivity": {"r²SCAN+rVV10": 18.0, "r²SCAN": 18.6, "PBEsol": 19.0, "LDA": 18.0}, "static_permittivity_normal_to_the_film": {"r²SCAN+rVV10": 15.2, "r²SCAN": 15.8, "PBEsol": 16.0, "LDA": 15.0}, "static_permittivity's_principal_values": {"r²SCAN+rVV10": [14.9, 19.4, 19.8], "r²SCAN": [15.5, 19.8, 20.5], "PBEsol": [15.7, 20.6, 20.9], "LDA": [14.7, 19.4, 19.9]}, "mean_optical_permittivity": {"r²SCAN+rVV10": 4.55, "r²SCAN": 4.52, "PBEsol": 4.92, "LDA": 4.95}, "gap_eV": {"r²SCAN+rVV10": 4.35, "r²SCAN": 4.43, "PBEsol": 3.85, "LDA": 3.77, "HSE06": 5.46}, "lattice_constants_A": {"r²SCAN+rVV10": [5.296, 5.073, 5.221], "r²SCAN": [5.312, 5.086, 5.253], "PBEsol": [5.292, 5.073, 5.237], "LDA": [5.245, 5.032, 5.182]}, "what_explains_them_in_r²SCAN+rVV10": {"angles_deg": [98.9, 90.0, 90.0], "volume_per_cation_site_A3": 34.64, "density_g_per_cm3": 9.929, "by_element": {"Sr": {"coordination": 5.7, "bond_A": 2.399, "bader_charge_e": 1.59, "mean_born_charge_e": 2.67, "shift_against_O_pm_per_MV_per_cm": 0.55}, "Hf": {"coordination": 6.6, "bond_A": 2.131, "bader_charge_e": 2.72, "mean_born_charge_e": 5.1, "shift_against_O_pm_per_MV_per_cm": 0.44}, "O": {"coordination": 3.4, "bond_A": 2.133, "bader_charge_e": -1.36, "mean_born_charge_e": -2.55}}, "mean_stress_in_the_plane_GPa": 3.3, "vacancies'_and_guest_anions'_sites": [{"what": "anion vacancy", "bonded_sites": ["Hf", "Hf", "Sr"], "nearest_dopant_A": 2.1}], "effective_polar_frequency_per_cm": 330, "ions'_part_of_the_permittivity_33": {"linear": 10.8, "between fields of ±1 MV/cm": 10.9}}}}, "changes": {"from": "HfO2 with Sr on 3.12% of the cation sites and compensating vacancies on 1.56% of the O sites, as a (001) film at 0% biaxial strain", "the polar phase's static permittivity normal to the film": {"r²SCAN+rVV10": 0.8, "r²SCAN": 1.2, "PBEsol": 1.0, "LDA": 0.7, "methods_agree_on_the_sign": "yes"}, "the polar phase's e33, in C/m²": {"r²SCAN+rVV10": -0.29, "r²SCAN": -0.36, "PBEsol": -0.29, "LDA": -0.25, "methods_agree_on_the_sign": "yes"}, "the polar phase's d33 with its plane clamped, in pm/V": {"r²SCAN+rVV10": -0.95, "r²SCAN": -1.15, "PBEsol": -1.0, "LDA": -0.84, "methods_agree_on_the_sign": "yes"}, "the monoclinic phase's static permittivity normal to the film, with its long axis (when stress-free) along the film's normal and its twofold axis in the film's plane": {"r²SCAN+rVV10": 0.3, "r²SCAN": 0.5, "PBEsol": 0.4, "LDA": 0.3, "methods_agree_on_the_sign": "yes"}}, "r²SCAN+rVV10_structure_of_the_polar_phase": {"cell_A": [[10.591, 0.0, 0.0], [0.0, 10.145, 0.0], [0.0, -0.004, 10.073]], "fractional_positions": {"Sr": "0.9992 0.0104 0.0033", "Hf": "0.9819 0.9903 0.5003; 0.0138 0.7595 0.7537; 0.0143 0.7565 0.2484; 0.9822 0.4866 0.9965; 0.9810 0.4969 0.5037; 0.0146 0.2598 0.7438; 0.0096 0.2680 0.2701; 0.7676 0.9897 0.7490; 0.7654 0.9898 0.2485; 0.7380 0.7606 0.0017; 0.7332 0.7595 0.5002; 0.7642 0.4904 0.7508; 0.7647 0.4928 0.2481; 0.7291 0.2553 0.9988; 0.7288 0.2552 0.4990; 0.4836 0.9880 0.0002; 0.4814 0.9888 0.5011; 0.5176 0.7573 0.7507; 0.5158 0.7579 0.2506; 0.4885 0.4948 0.9988; 0.4831 0.4918 0.4980; 0.5162 0.2566 0.7479; 0.5146 0.2562 0.2500; 0.2638 0.9856 0.7540; 0.2639 0.9875 0.2541; 0.2351 0.7539 0.9990; 0.2305 0.7575 0.5006; 0.2661 0.4937 0.7460; 0.2652 0.4908 0.2474; 0.2520 0.2627 0.9891; 0.2351 0.2559 0.4981", "O": "0.8629 0.8512 0.8703; 0.8833 0.8545 0.6241; 0.8649 0.8575 0.3780; 0.8746 0.8414 0.1320; 0.9328 0.5860 0.8202; 0.8147 0.5913 0.5717; 0.9309 0.5885 0.3225; 0.8147 0.5833 0.0668; 0.8639 0.3517 0.8757; 0.8828 0.3579 0.6246; 0.8627 0.3563 0.3780; 0.8907 0.3507 0.1271; 0.9255 0.0955 0.7915; 0.8109 0.0856 0.5573; 0.9367 0.0881 0.3091; 0.8029 0.0964 0.0774; 0.6147 0.8936 0.8769; 0.6323 0.8925 0.6253; 0.6129 0.8920 0.3759; 0.6318 0.8943 0.1256; 0.6814 0.6571 0.8203; 0.5650 0.6587 0.5690; 0.6822 0.6578 0.3204; 0.5675 0.6593 0.0722; 0.6140 0.3934 0.8732; 0.6335 0.3922 0.6245; 0.6130 0.3929 0.3742; 0.6361 0.3911 0.1250; 0.6773 0.1565 0.8201; 0.5634 0.1572 0.5706; 0.6791 0.1584 0.3204; 0.5552 0.1603 0.0687; 0.3693 0.8535 0.8772; 0.3819 0.8558 0.6279; 0.3643 0.8532 0.3776; 0.3873 0.8574 0.1266; 0.4325 0.5916 0.8207; 0.3165 0.5907 0.5695; 0.4305 0.5878 0.3171; 0.3157 0.5838 0.0687; 0.3699 0.3590 0.8684; 0.3853 0.3550 0.6206; 0.3621 0.3550 0.3705; 0.3891 0.3573 0.1209; 0.4236 0.0951 0.8266; 0.3135 0.0900 0.5738; 0.4295 0.0896 0.3224; 0.2962 0.0879 0.0724; 0.1277 0.8798 0.8701; 0.1306 0.8960 0.6243; 0.1130 0.8914 0.3769; 0.1447 0.8742 0.1345; 0.1801 0.6512 0.8217; 0.0659 0.6596 0.5739; 0.1825 0.6544 0.3251; 0.0700 0.6438 0.0767; 0.1191 0.3902 0.8769; 0.1363 0.3920 0.6247; 0.1144 0.3991 0.3778; 0.1343 0.3543 0.1252; 0.1701 0.1499 0.8356; 0.0636 0.1645 0.5614; 0.1775 0.1570 0.3188"}}, "run_times": ["one phase's search with PET-MAD, and its r²SCAN+rVV10 relaxations in our DFT code, 6 runs (95 atoms): 542 to 3,605 s each on 4 vCPUs (AMD EPYC).", "one phase's r²SCAN+rVV10 relaxations in our DFT code as a clamped film, with starts and steps from PET-MAD, 3 runs (95 atoms): 133 to 639 s each on 8 vCPUs (AMD EPYC, Intel Xeon).", "r²SCAN+rVV10 relaxations and responses to fields and strains, for 2 phases, in our DFT code (95 atoms): 5,325 s on 16 vCPUs (AMD EPYC 9755).", "the phases relaxed again in r²SCAN, in our DFT code, with steps from PET-MAD (95 atoms): 208 s on 8 vCPUs (AMD EPYC 9755).", "r²SCAN relaxations and responses to fields and strains, for 2 phases, in our DFT code (95 atoms): 4,213 s on 8 vCPUs (Intel Xeon).", "the phases relaxed again in PBEsol, in our DFT code, with steps from PET-MAD (95 atoms): 135 s on 8 vCPUs (AMD EPYC).", "PBEsol relaxations and responses to fields and strains, for 2 phases, in our DFT code (95 atoms): 5,139 s on 8 vCPUs (Intel Xeon).", "the phases relaxed again in LDA, in our DFT code, with steps from PET-MAD (95 atoms): 264 s on 8 vCPUs (AMD EPYC 9755).", "LDA relaxations and responses to fields and strains, for 2 phases, in our DFT code (95 atoms): 1,631 s on 8 vCPUs (AMD EPYC).", "HSE06 single points in our DFT code, with a search for lower electronic states (95 atoms): 580 s on 16 vCPUs (AMD EPYC)."]}